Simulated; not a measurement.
{"formula": "C6H8NO3P", "space_group": "P2_1", "property": "band gap", "method": {"name": "HSE06, without phonons or spin–orbit coupling, but for the values that name the coupling", "program": "dft", "known_error": "In our tests on crystals of molecules or rare-gas atoms, HSE06's gap was 2 to 4.6 eV narrower than our G₀W₀'s and 3.8 narrower than one measured band gap, though 0.3 above one edge of absorption."}, "notes": ["Coordinates of k are in the reciprocal axes of the conventional cell."], "structure": {"cell": {"a": 7.02, "b": 6.102, "c": 8.475, "beta": 100.33}, "sites": [["C", "2a", 0.1746, 0, 0.4322], ["C", "2a", 0.2104, 0.1317, 0.3072], ["C", "2a", 0.2127, 0.08, 0.5877], ["C", "2a", 0.2842, 0.3421, 0.3348], ["C", "2a", 0.2871, 0.2912, 0.6185], ["C", "2a", 0.323, 0.4209, 0.4913], ["H", "2a", 0.0404, 0.9575, 0.1258], ["H", "2a", 0.117, 0.8363, 0.4077], ["H", "2a", 0.1726, 0.1608, 0.0572], ["H", "2a", 0.1853, 0.9765, 0.6851], ["H", "2a", 0.2835, 0.9297, 0.131], ["H", "2a", 0.3146, 0.442, 0.2362], ["H", "2a", 0.3819, 0.5843, 0.5146], ["H", "2a", 0.4088, 0.7031, 0.9196], ["P", "2a", 0.3374, 0.3801, 0.8236], ["O", "2a", 0.1672, 0.3215, 0.9029], ["O", "2a", 0.3593, 0.6361, 0.8102], ["O", "2a", 0.4714, 0.7795, 0.0955], ["N", "2a", 0.1736, 0.0412, 0.1465]], "relaxed_in": "r²SCAN+rVV10", "starting_structure": "a measured one from the Crystallography Open Database"}, "values": {"band_gap_eV": 5.08, "gap_type": "direct", "valence_top_at": "zone-boundary point k = (0, 0, 0.5)", "conduction_bottom_at": "zone-boundary point k = (0, 0, 0.5)", "least_direct_gap_eV": 5.08, "band_gap_with_spin_orbit_eV": 5.08}, "ground_state": {"method": "r²SCAN+rVV10", "program": "dft", "energy_above_hull_meV_per_atom": 132, "band_gap_eV": 4.24, "magnetic_order": "none"}, "notes_on_the_results": {"notes": ["Spin–orbit coupling doesn't change the gap in r²SCAN on this structure, and so is taken not to change HSE06's."]}, "run_times": {"this_property": ["HSE06 single point with band energies (38 atoms, 18 k-points, bands at 6 k-points): 22 s on 16 vCPUs (AMD EPYC).", "r²SCAN single point (38 atoms, 36 k-points): 14 s on 4 vCPUs (AMD EPYC).", "r²SCAN single point (38 atoms, 120 k-points): 14 s on 16 vCPUs (AMD EPYC).", "r²SCAN single point with band energies, 3 runs (38 atoms, 36 k-points): from 10 s (bands at 17 k-points) to 24 s (bands at 84 k-points) on 16 vCPUs (AMD EPYC), summing to 53 s.", "r²SCAN+SOC single point with band energies (38 atoms, 36 k-points, with a search for the band edges over many further k-points): 78 s on 16 vCPUs (AMD EPYC).", "Together these used 45 vCPU-minutes.", "Of these, the runs added for a study of the band edges with spin–orbit coupling (methods run: r²SCAN, r²SCAN+SOC) used 40 vCPU-minutes.", "A calculation may also rest on runs that weren't added for it."]}}